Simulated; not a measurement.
{"formula": "Ti2VO5", "space_group": "C2/c", "property": "surface energy and band edges", "of": {"face": "(0 0 1)", "terminations": ["O, with V at 0.38 Å beneath it as cut", "O, with Ti at 0.35 Å beneath it as cut"]}, "method": {"name": "r²SCAN+U (U = 1.4 eV on Ti and 1 eV on V) on a slab, with HSE06 for the band edges that are marked so", "program": "dft"}, "notes": ["The cut breaks 11.6 Ti–O (1.95 to 2.23 Å) and 7.8 V–O (2.08 to 2.09 Å) bonds per nm², for the two new faces together.", "The slab's two sides differ, so its energy and stress are their means, and any pair of numbers is in the order of the terminations.", "With a U, the d or f electrons at a face may have several states, and no other was sought.", "The slab is bare and stoichiometric. A learned potential (PET-OMat) chose its cut and starting positions, from which r²SCAN+U relaxed it, with its middle held.", "The remaining notes are on the crystal's structure and ground state.", "In our tests on oxides, the gap in r²SCAN with a U missed measured ones by 0.5 eV on average, and was about as often too wide as too narrow.", "r²SCAN+U can choose the wrong magnetic order, or give one to a crystal that really has none."], "caution": "Some of these results are doubtful; see the notes after them.", "structure": {"cell": {"a": 10.082, "b": 5.119, "c": 7.095, "beta": 110.76}, "sites": [["Ti", "8f", 0.1321, 0.4853, 0.2159], ["V", "4a", 0, 0, 0], ["O", "4e", 0, 0.2132, 0.25], ["O", "8f", 0.0845, 0.3533, 0.9427], ["O", "8f", 0.1953, 0.1714, 0.6639]], "relaxed_in": "r²SCAN+U (U = 1.4 eV on Ti and 1 eV on V)", "starting_structure": "a calculated one from the Open Quantum Materials Database", "slab": {"atoms": 96, "thickness_A": 19.9, "surface_cell": {"a": 5.65, "b": 9.18, "gamma": 96.4}}}, "values": {"mean_surface_energy_J_per_m2": null, "ionisation_energy_eV": null, "electron_affinity_eV": null}, "ground_state": {"method": "r²SCAN+U", "program": "dft", "energy_above_hull_meV_per_atom": 11, "magnetic_order": "antiferromagnetic"}, "notes_on_the_results": {"notes": ["The slab, or the cell that it's set against, may not have kept the crystal's state of spins and orbitals. So its figures are unreliable, and none is given as a value."], "on_the_method": {"known_error": "None applies, since it gives no value."}}, "run_times": {"this_property": ["The learned potential PET-OMat, first guess at the structure, which DFT may not use (32 atoms): 8 s on 4 vCPUs (Intel Xeon).", "The learned potential PET-OMat, screening and relaxations of candidate slabs, 5 runs: from 8 s (at most 96 atoms) to 7.5 min (at most 200 atoms, 7 faces) on 16 vCPUs, summing to 16 min.", "r²SCAN+U single point, 17 runs (spin-polarised): from 28 s (32 atoms, 96 k-points) to 12 min (160 atoms, 12 k-points, cell with vacuum) on 16 vCPUs (AMD EPYC), summing to 67 min.", "r²SCAN+U single point, 2 runs (spin-polarised, cell with vacuum): 7.0 min (96 atoms, 60 k-points) and 7.5 min (192 atoms, 9 k-points) on 32 vCPUs (AMD EPYC).", "r²SCAN+U relaxation in a fixed cell, 5 runs (spin-polarised, cell with vacuum): from 5.6 min (64 atoms, 12 k-points, 9 steps) to 8.9 min (96 atoms, 12 k-points, 8 steps) on 16 vCPUs (AMD EPYC), summing to 36 min.", "r²SCAN+U relaxation in a fixed cell, 3 runs (spin-polarised, cell with vacuum): from 6.9 min (160 atoms, 12 k-points, 5 steps) to 18 min (160 atoms, 12 k-points, 6 steps) on 32 vCPUs (AMD EPYC), summing to 37 min.", "r²SCAN+U single point with band energies, 5 runs (spin-polarised): from 13 s (32 atoms, 24 k-points, bands at 1 k-point) to 29 min (160 atoms, 12 k-points, bands at 17 k-points, cell with vacuum) on 16 vCPUs (AMD EPYC), summing to 55 min.", "r²SCAN+U single point with band energies (192 atoms, 9 k-points, bands at 14 k-points, spin-polarised, cell with vacuum): 13 min on 32 vCPUs (AMD EPYC).", "HSE06 single point with band energies (32 atoms, 24 k-points, bands at 6 k-points, spin-polarised): 88 s on 16 vCPUs (AMD EPYC).", "HSE06 single point, 2 runs (spin-polarised, cell with vacuum): 2.4 h (96 atoms, 6 k-points) and 7.1 h (128 atoms, 4 k-points) on 32 vCPUs.", "HSE06 single point (64 atoms, 6 k-points, spin-polarised, cell with vacuum): 2.2 h on 16 vCPUs (AMD EPYC).", "HSE06 single point, unfinished (96 atoms, 6 k-points, spin-polarised, cell with vacuum): 20 h on 32 vCPUs (AMD EPYC).", "Together these used 1059 vCPU-hours.", "These runs were for 4 cuts of its faces together."]}}